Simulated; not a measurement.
{"formula": "La2MgMoO6", "space_group": "P2_1/c", "property": "orbital make-up of the electronic states", "method": {"name": "r²SCAN+U (U = 2.7 eV on Mo), with Löwdin's projections of the states", "program": "our DFT code", "known_error": "In our tests on eleven compounds of Cr to Ni, VASP's U, which acts on other orbitals than our DFT code's, gave the d states 1 to 9 points more of the valence edge, in one made the lowest empty state another band's, and moved the d states' centre up by up to 0.4 eV and the anion's p down by up to 0.6 in the five where those were compared, while another choice of orbitals often changes a share by 10 to 60% of itself."}, "notes": ["Our DFT code projects the states on free atoms' orbitals, made orthogonal by Löwdin's method, and our own script averages over energy, so counts and shares are approximate.", "A shell's centre is the mean energy of the middle 80% of its filled states, over all its element's atoms, and its marks are the means around their 10% and 90% points. Its count includes its share of the bonds, so a formally empty shell has one too.", "What a shell has below the lowest energy that is counted, as in the 2s bands of N, O and F, is left out, so its count can be short.", "Energies are from the valence-band top, and states are counted down to −12 eV. A shell may have gaps between its marks, so its centre is a mean and needn't be a level. Weight in a distant band can pull a mark far out, and the centre too.", "The U lowers the filled states of the shell that it acts on and raises the empty ones, so these figures depend on its size.", "The shares of the highest filled and the lowest empty state are means over any states that are degenerate with them. Those within 0.3 eV can differ, since a flatter band nearby can outweigh that state.", "The rest of the states lies in shells that aren't named, such as most elements' outer s, or in no orbital, as between the atoms. Most metals' empty p shells aren't projected on, so their neighbours' counts and shares take in part of that weight.", "The d shell of La is wide enough to take in part of the neighbours' states, so its weight in the filled states can be too high.", "The f shell of La is empty in the free atom, so its count is mixed in from other states, and its weight in the filled states depends much on the projection.", "r²SCAN puts the empty f levels of La too low, so their share of the lowest empty states can be too high.", "The remaining notes are on the crystal's structure and ground state.", "The gap in r²SCAN+U may be too narrow, but a U on Mo or W can also open a gap in a crystal that is really a metal.", "r²SCAN+U can choose the wrong magnetic order, or give one to a crystal that really has none."], "caution": "The crystal's structure or ground state is in some doubt; see the notes after the results.", "structure": {"cell": {"a": 5.643, "b": 5.705, "c": 9.675, "beta": 125.12}, "sites": [["La", "4e", 0.2356, 0.0417, 0.7477], ["Mg", "2a", 0, 0, 0], ["Mo", "2d", 0.5, 0, 0.5], ["O", "4e", 0.1556, 0.2099, 0.4508], ["O", "4e", 0.25, 0.7159, 0.4536], ["O", "4e", 0.342, 0.0222, 0.2538]], "relaxed_in": "r²SCAN+U (U = 2.7 eV on Mo)", "starting_structure": "a calculated one from the Alexandria database"}, "values": {"filled_shells": {"La 5d": {"electrons_per_atom": 1.2, "centre_eV": -3.99, "lower_mark_eV": -5.5, "upper_mark_eV": -2.2}, "La 4f": {"electrons_per_atom": 0.2, "centre_eV": -3.02, "lower_mark_eV": -4.8, "upper_mark_eV": -1.5}, "Mo 4d": {"electrons_per_atom": 3.7, "centre_eV": -3.81, "lower_mark_eV": -5.8, "upper_mark_eV": -0.1}, "O 2p": {"electrons_per_atom": 4.9, "centre_eV": -3.47, "lower_mark_eV": -5.4, "upper_mark_eV": -2.1}}, "shares_within_0.3_eV_of_the_valence_band_top_percent": {"Mo 4d": 49, "O 2p": 42, "La 5d": 4, "La 4f": 2, "the rest": 3}, "shares_within_0.3_eV_of_the_conduction_band_bottom_percent": {"Mo 4d": 67, "O 2p": 22, "La 5d": 5, "La 4f": 3, "the rest": 3}, "shares_of_the_highest_filled_state_percent": {"O 2p": 46, "Mo 4d": 46, "La 5d": 4, "La 4f": 1, "the rest": 2}, "shares_of_the_lowest_empty_state_percent": {"Mo 4d": 70, "O 2p": 19, "La 5d": 7, "La 4f": 2, "the rest": 3}}, "ground_state": {"method": "r²SCAN+U", "program": "our DFT code", "energy_above_hull_meV_per_atom": 0, "magnetic_order": "antiferromagnetic"}, "notes_on_the_results": {"notes": ["The remaining notes are on the crystal's structure and ground state.", "The electrons with a U may settle in several states, and this is the lowest that a search found in this cell."]}, "run_times": {"this_property": ["Our DFT code, r²SCAN+U single point with density of states (40 atoms, 60 k-points, 350-point k-mesh for the density of states, spin-polarised): 9.5 min on 16 vCPUs (AMD EPYC)."]}}